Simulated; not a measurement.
{"formula": "Ca3Al4Si2", "space_group": "P-62m", "property": "relaxed structure and formation energy", "method": {"name": "r²SCAN", "program": "dft", "known_error": "On alloys and other crystals with few anions or none in our tests, it missed measured formation enthalpies by 0.05 eV per atom and volumes by 1.5% on average. Its competing phases and elements may have used any of our builds. Put on one zero, their energies agreed within 0.13 meV per atom in nine of ten, but about one magnetic run in fifty ended in another state."}, "notes": ["A learned potential took the relaxation's first steps, and DFT finished it. No distortion of lower symmetry was looked for, except any that an order of spins or orbitals brings, so the crystal may be unstable against one.", "The hull is built from a list of measured and predicted phases of these elements, in the same method. Most of those were relaxed by a learned potential and then loosely by DFT, which in a few left the potential's cell as it was.", "The states at the Fermi level are averaged over about 0.1 eV.", "A label such as Al1 counts that element's sites, in the structure's order.", "The formation energy is relative to fcc Ca, fcc Al and diamond Si.", "Our list of phases has no other structure of this formula, so none was compared."], "structure": {"cell": {"a": 7.002, "c": 4.424}, "sites": [["Ca", "3f", 0.4233, 0, 0], ["Al", "1a", 0, 0, 0], ["Al", "3g", 0.7545, 0, 0.5], ["Si", "2d", "1/3", "2/3", 0.5]], "relaxed_in": "r²SCAN", "before_relaxation": {"source": "a calculated one from the Alexandria database", "space_group": "P-62m", "cell": {"a": 7.021, "c": 4.45}, "sites": [["Ca", "3f", 0.4235, 0, 0], ["Al", "1a", 0, 0, 0], ["Al", "3g", 0.7549, 0, 0.5], ["Si", "2d", "1/3", "2/3", 0.5]]}}, "values": {"formation_energy_eV_per_atom": -0.396, "energy_above_hull_meV_per_atom": 22, "cohesive_energy_eV_per_atom": 3.72, "band_gap_eV": 0.0, "states_at_fermi_level_per_eV_per_atom": 0.4, "unenhanced_sommerfeld_coefficient_mJ_per_K2_per_mol_of_atoms": 0.93, "density_g_per_cm3": 2.51, "volume_Å3_per_atom": 20.87, "magnetic_order": "none", "dimensions_of_bonding": 3, "is_polar": false, "nearest_neighbours_Å": {"Al–Si": 2.69, "Al–Al": 2.8, "Ca–Al": 2.96}, "neighbours": {"Ca": "7 Al (1 at 2.96, 2 at 3.20 and 4 at 3.40 Å), 4 Si at 3.04 Å and 4 Ca at 3.62 Å", "Al1": "6 Al at 2.80 Å and 3 Ca at 2.96 Å", "Al2": "2 Si at 2.69 Å, 4 Al (2 at 2.80 and 2 at 2.98 Å) and 6 Ca (2 at 3.20 and 4 at 3.40 Å)", "Si": "3 Al at 2.69 Å and 6 Ca at 3.04 Å"}, "lowest_mixture_of_other_formulas": [{"formula": "CaAlSi", "space_group": "P-6m2", "share_of_atoms": 0.667, "formation_energy_eV_per_atom": -0.445, "structure_is_from": "the Materials Project"}, {"formula": "CaAl2", "space_group": "Fd-3m", "share_of_atoms": 0.333, "formation_energy_eV_per_atom": -0.363, "structure_is_from": "the Materials Project"}], "energy_above_that_mixture_meV_per_atom": 22}, "notes_on_the_results": {"notes": ["The relaxed crystal is itself among the listed phases, one from Alexandria.", "No moments survive from a start with parallel spins."]}, "run_times": {"relaxation_and_ground_state": ["The learned potential PET-MAD, first guess at the structure, which DFT may not use (9 atoms): 16 s on 4 vCPUs (AMD EPYC).", "r²SCAN single point, 4 runs (9 atoms): from 9 s (200 k-points, light settings) to 12 s (80 k-points, spin-polarised) on 4 vCPUs (AMD EPYC), summing to 42 s.", "r²SCAN relaxation (9 atoms, 243 k-points, 6 steps): 23 s on 4 vCPUs (AMD EPYC).", "r²SCAN relaxation (9 atoms, 539 k-points, 5 steps): 8 s on 16 vCPUs (AMD EPYC).", "r²SCAN single point with band energies (9 atoms, 324 k-points, bands at 130 k-points): 6 s on 16 vCPUs (AMD EPYC).", "Together these used 9.1 vCPU-minutes."]}}